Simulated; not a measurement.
{"formula": "TmZn2", "space_group": "Imma", "property": "Raman spectrum", "method": {"name": "harmonic modes at Γ, from force constants by perturbation theory in r²SCAN", "program": "Our DFT code, with our own scripts for the modes and their symmetries", "known_error": "In our tests on 8 metals, half of 23 measured Raman lines were met within 2.1%, but three were 13 to 15% off."}, "notes": ["The lines' areas aren't calculated.", "The k-points can move a metal's low modes far: in our tests a denser mesh raised one by half in one metal, and made a large imaginary one real in another.", "Our tests of these vibrations against measurement had no crystal with a partly filled 4f shell in the core.", "The remaining notes are on the crystal's structure and ground state.", "Tm is calculated as trivalent, with its 4f electrons held in the core, so their moment and levels are left out. Its PAW file is pslibrary's, regenerated with an added f projector that was set by agreement with VASP."], "caution": "Some of these results are doubtful; see the notes after them.", "structure": {"cell": {"a": 4.375, "b": 6.907, "c": 7.481}, "sites": [["Tm", "4e", 0, 0.25, 0.0269], ["Zn", "8h", 0, 0.0403, 0.666]], "relaxed_in": "r²SCAN", "starting_structure": "a measured one from the Crystallography Open Database"}, "values": {"lines_allowed_by_symmetry": 9, "strongest_line_cm-1": null, "strongest_line_percent_of_area": null, "strongest_line_efficiency_1e-9_per_cm_per_sr": null, "total_efficiency_1e-9_per_cm_per_sr": null, "lines": [{"frequency_cm-1": 50, "symmetry": "Ag", "kinetic_energy_and_motion": "Tm 66%, Zn 34%"}, {"frequency_cm-1": 83, "symmetry": "B2g", "kinetic_energy_and_motion": "Tm 99%"}, {"frequency_cm-1": 103, "symmetry": "B3g", "kinetic_energy_and_motion": "Tm 90%"}, {"frequency_cm-1": 114, "symmetry": "B1g", "kinetic_energy_and_motion": "Zn 100%"}, {"frequency_cm-1": 122, "symmetry": "B3g", "kinetic_energy_and_motion": "Zn 99%"}, {"frequency_cm-1": 134, "symmetry": "Ag", "kinetic_energy_and_motion": "Zn 66%, Tm 34%"}, {"frequency_cm-1": 184, "symmetry": "B3g", "kinetic_energy_and_motion": "Zn 91%"}, {"frequency_cm-1": 205, "symmetry": "Ag", "kinetic_energy_and_motion": "Zn 100%"}, {"frequency_cm-1": 211, "symmetry": "B2g", "kinetic_energy_and_motion": "Zn 99%"}], "optical_modes_by_where_symmetry_allows_them": {"Raman": "3Ag + B1g + 2B2g + 3B3g", "infrared": "2B1u + 2B2u + B3u", "neither Raman nor infrared": "Au"}}, "ground_state": {"method": "r²SCAN", "program": "our DFT code", "energy_above_hull_meV_per_atom": 0, "magnetic_order_without_4f_moments": "none"}, "notes_on_the_results": {"notes": ["In r²SCAN the crystal has no gap, so any laser would be in resonance.", "A separate calculation of its harmonic spectrum, by frozen waves, found no imaginary mode at its own wavevectors.", "The remaining notes are on the crystal's structure and ground state.", "Learned potentials relaxed some other structures of this formula and put them higher, and DFT didn't calculate them, so one may still be lower."]}, "run_times": {"this_property": ["Our DFT code, r²SCAN DFPT Γ-point phonons with their ground state (6 atoms, 768 k-points): 2.6 min on 16 vCPUs (AMD EPYC)."]}}